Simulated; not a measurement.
{"reaction": "[Mg(H₂O)₆]²⁺ + C₄H₄O₆²⁻ ⇌ [Mg(C₄H₄O₆)(H₂O)₅] + H₂O", "what": "Binding of C₄H₄O₆²⁻, to give Mg(II) with 1 × L-tartrate, at a net charge of 0", "ligand": {"name": "L-tartrate", "as_a_neutral_molecule": "C₄H₆O₆", "SMILES_without_its_movable_protons,_and_with_its_donors_numbered": "[O-:2]C(=[O:3])[C@H]([O-:1])[C@@H]([O-:6])C([O-:4])=[O:5]"}, "about": "An equilibrium in water at 25 °C and infinite dilution, of the sort that decides what wet etches, cleans and polishes dissolve and keep in solution. A complex here has one central atom, and is given in its lowest form found, with whatever number of bound waters that has. Ions and ligands are crossed to fill series, so many of these species would really precipitate, polymerise or react further, or form too slowly to be seen, and none of that is considered.", "series": ["Binding of C₄H₄O₆²⁻, to give M(II) with 1 × L-tartrate, at a net charge of 0", "Binding of L, with a charge of −2, to give Mg(II) with 1 × L, at a net charge of 0", "Binding of C₄H₄O₆²⁻, to give Mg(II) with n × L-tartrate, at a net charge of +2 − 2n"], "method": {"solvent": "There are two models of the water, both inside a continuum. The fuller one gives each solute 12 explicit outer waters, beyond any that are bound to its centre. The other has no outer waters. The continuum has no hydrogen bonds, and hydrates small or highly charged ions too weakly, so without outer waters a reaction that neutralises charge is often too favourable by many powers of ten.", "structures": "The learned potential OrbMol-v2, with a cheap continuum and corrections from DFT, searched the number of bound waters, the donors, the protons' places, the shape and the conformation. The lowest forms were then relaxed in B3LYP-D4 by PySCF, in C-PCM water with SMD's radii, with def2-SVP on H to F, def2-TZVP on heavier atoms (less the main groups' f functions), and diffuse functions on N, chalcogens and halogens. They were ranked by their free energy in ωB97M-V, the main method, less 8 kJ/mol for each bound water, which is our estimate of its gain from outer waters. The lowest was given outer waters, as were any close second and any likely form with one or two more bound waters, which may last only among outer ones. The lowest of those was then taken, by that method and the potential's vibrations, or by DFT's own where those were in doubt. It's used in every method. The model with no outer waters uses the form from which that cluster was begun, which needn't be its own lowest. Except under its clusters, a species is described below as it is with no outer waters.", "outer_waters": "The learned potential searched about 250 arrangements of the outer waters on that form, and B3LYP-D4 relaxed the whole of the likeliest cluster in which the solute keeps its protons and ligands. Its vibrations are from one-sided differences of DFT's forces, less the potential's estimate of their anharmonic error. A solute X has the chemical potential of X(H₂O)₁₂, less that of (H₂O)₁₂ at a twelfth of the liquid's concentration. One minimum so stands for the liquid's many arrangements. Bound waters may come off as it relaxes, which leaves more than 12 outer ones, and those further ones are subtracted at water's own chemical potential. The solute's conformation isn't searched again among the waters, so it may keep an inner hydrogen bond that they would really open. A free ligand, or an ion with only water's ligands, usually has the mean of two or three independent searches. Any CCSD(T) value with outer waters is ωB97M-V's, plus what CCSD(T) changes in the reaction without them, in which each proton is for this counted as H₃O⁺ less H₂O. There is none if a species has another form among the waters.", "free_energies": "All methods share the terms for nuclear motion: a rigid rotor with B3LYP-D4's unscaled harmonic vibrations, from differences of its forces, with Grimme's free-rotor entropy for modes under about 100 cm⁻¹. Small imaginary wavenumbers, which waters' nearly free turns often give, count as real. The terms include the spin's multiplicity and the symmetry number, which for a complex and its clusters is that of its donors on the nearest ideal polyhedron, halved if it's chiral and its ligand isn't. A linear complex has the whole molecule's, if that is larger. Other forms, conformers and orbital degeneracy aren't counted. Solutes are at 1 mol/L, and water is the pure liquid.", "energies": "Final energies are single points by PySCF, in the def2-TZVPD basis with density fitting, in SMD's continuum of water at 25 °C, with SMD18's radii for Br and I and at least 2 Å for each metal. Elements past Kr have def2's scalar-relativistic core potentials, and there is no other relativity, no spin–orbit coupling and no counterpoise correction. The second continuum is C-PCM, with 1.2 times the van der Waals radii (1.32 Å for H, and at least 2.4 Å for metals) and no surface tensions. The values in a vacuum are on the same structures. There most ions with two or more negative charges don't bind their last electrons, which only the basis holds in.", "water": "With outer waters, a water molecule's chemical potential is the step from (H₂O)₁₂ to (H₂O)₁₃, by the means of about 16 searches of each. Without them, it's that of one molecule in the continuum, at 55.34 mol/L.", "properties": "Charges, spins and Wiberg's bond orders are of ωB97M-V's orbitals in SMD, in intrinsic atomic orbitals that are built on the free atoms' Hartree–Fock orbitals. The frontier levels are that calculation's too, where the lowest empty one is often a diffuse state, and the dipole is about the centre of mass.", "tests": "Of 464 species that were searched again with twice the starts, 13 came out over 14 kJ/mol lower with outer waters, which is 2.5 powers of ten in a constant, and 13 as much higher. The largest fall was 25 kJ/mol. Of 925 searches of outer waters on ions that had several, 1 ended over 25 kJ/mol above their middle one, or the lower of two. Such a stray is left out, but wouldn't be noticed in a complex with a ligand, which nearly always has only one. In 189 reactions with no outer waters, ωB97M-V/def2-QZVPPD was 2.9 kJ/mol from the main method on average (4.2% of their free energies' mean size). In 189 reactions with no outer waters, ωB97M-V by Psi4 was 0.9 kJ/mol from the main method on average (1.3% of their free energies' mean size).", "runs": "The runs below include those on rival forms, whose warnings needn't apply to the forms that are used."}, "results": [{"model": "with 12 outer waters", "equation": "[Mg(H₂O)₆]²⁺ + C₄H₄O₆²⁻ ⇌ [Mg(C₄H₄O₆)(H₂O)₅] + H₂O", "known_error": "Against 553 binding constants that were measured, or follow from measured constants, ωB97M-V's values with 12 outer waters were 2.5 powers of ten off on average (50% of their mean size), with a mean error of +1.8. The other methods' average misses were: PBE0-D3(BJ) 3.3, r²SCAN-D4 2.9, CCSD(T) 2.5 (on 131). Between like-charged cases that differ only in the ion or the ligand, the 2741 changes were off by 67% of their measured mean size, and 92% of the 1754 of a power of ten or more had the right sign. Within one oxidation state, the 2708 changes were off by 67% of their measured mean size, and 92% of the 1736 of a power of ten or more had the right sign. The check of ωB97M-V, whose marks were 2 powers of ten, 50% and 85%, was missed. For the 80 with a ligand that we class, like this one, as binding by three or more donors, the mean error was +6.2, with a standard deviation of 4.0. For the 77 with this case's charges, the mean error was +2.1, with a standard deviation of 2.1. For the 8 with this ion, the mean error was +4.2, with a standard deviation of 4.9. For the 13 with this ligand, the mean error was +1.7, with a standard deviation of 2.1.", "scatter": "Independent searches of one solute's outer waters scatter by about 6 kJ/mol, which here is a standard deviation of about 1.3 in the value.", "log₁₀ K of binding": {"ωB97M-V": 5.3, "PBE0-D3(BJ)": 5.8, "r²SCAN-D4": 6.0}, "agreement": "The 3 methods agree in sign, and span 0.7, or 13% of ωB97M-V's value. They share the structures and the model of the water, whose errors aren't in that spread."}, {"model": "with no outer waters", "equation": "[Mg(H₂O)₆]²⁺ + C₄H₄O₆²⁻ ⇌ [Mg(C₄H₄O₆)(H₂O)₅] + H₂O", "known_error": "Against 553 binding constants that were measured, or follow from measured constants, ωB97M-V's values with no outer waters were 9.3 powers of ten off on average (185% of their mean size), with a mean error of +9.3. The other methods' average misses were: PBE0-D3(BJ) 10.0, r²SCAN-D4 10.1, LC-ωPBE-D3(BJ) 10.4, CCSD(T) 9.1 (on 188). Between like-charged cases that differ only in the ion or the ligand, the 2741 changes were off by 121% of their measured mean size, and 93% of the 1754 of a power of ten or more had the right sign. Within one oxidation state, the 2708 changes were off by 120% of their measured mean size, and 93% of the 1736 of a power of ten or more had the right sign. The check of ωB97M-V, whose marks were 2 powers of ten, 50% and 85%, was missed. For the 80 with a ligand that we class, like this one, as binding by three or more donors, the mean error was +16.8, with a standard deviation of 9.9. For the 77 with this case's charges, the mean error was +10.2, with a standard deviation of 3.4. For the 8 with this ion, the mean error was +10.5, with a standard deviation of 6.7. For the 13 with this ligand, the mean error was +6.7, with a standard deviation of 3.4.", "log₁₀ K of binding": {"ωB97M-V": 7.2, "PBE0-D3(BJ)": 7.6, "r²SCAN-D4": 8.1, "LC-ωPBE-D3(BJ)": 6.7}, "agreement": "The 4 methods agree in sign, and span 1.4, or 19% of ωB97M-V's value. They share the structures and the model of the water, whose errors aren't in that spread.", "in_another_continuum": {"ωB97M-V in C-PCM": 13.5}}], "free_energy's_parts_kJ_per_mol": {"ωB97M-V energy in a vacuum": -1484.6, "ωB97M-V SMD solvation": 1402.7, "B3LYP-D4 nuclear motion, with spin and symmetry": 40.5, "total with no outer waters": -41.3, "ωB97M-V change to the model with outer waters": 11.3, "total with 12 outer waters": -30.0}, "species": [{"species": "[Mg(H₂O)₆]²⁺", "spin": "singlet", "coordination_number": 6, "shape": "octahedral", "bonds_to_the_centre": [{"donor": "H₂O", "B3LYP-D4_lengths_Å": [2.085, 2.085, 2.086, 2.086, 2.086, 2.086], "ωB97M-V_bond_orders": [0.09, 0.09, 0.09, 0.09, 0.09, 0.09]}], "ωB97M-V_charges_e": {"Mg": 1.67, "H₂O, on average": 0.06}, "most_positive_proton": {"on": "O", "ωB97M-V_charge_e": 0.436, "B3LYP-D4_bond_length_Å": 0.97}, "ωB97M-V_levels_eV": {"highest filled": -12.231, "lowest empty": 0.372}, "ωB97M-V_dipole_D": 0.16, "ωB97M-V_SMD_solvation_energy_kJ_per_mol": -878.1, "B3LYP-D4_zero_point_energy_kJ_per_mol": 380.1, "B3LYP-D4_symmetric_stretch_of_the_bonds_to_the_centre_cm⁻¹": 332, "symmetry_number": 24, "searched": {"relaxations by the learned potential": 264, "constitutions ranked by DFT": 9, "forms that DFT began to relax": 6}, "other_forms": [{"form": "[Mg(H₂O)₅]²⁺", "spin": "singlet", "shape": "trigonal bipyramidal", "donors": {"H₂O": 5}, "free_energy_above_it_with_no_outer_waters_kJ_per_mol": {"ωB97M-V": 18.7, "PBE0-D3(BJ)": 16.6, "r²SCAN-D4": 20.1, "LC-ωPBE-D3(BJ)": 15.7}}], "its_clusters_with_outer_waters": [{"hydrogen_bonds_given_to_the_outer_waters": 10, "hydrogen_bonds_taken_from_them": 3, "ωB97M-V_charge_on_them_e": 0.54, "B3LYP-D4_bonds_to_the_centre_Å": {"H₂O": [2.044, 2.091, 2.097, 2.108, 2.116, 2.134]}, "ωB97M-V_chemical_potential_less_that_with_no_outer_waters_kJ_per_mol": -10.9}, {"hydrogen_bonds_given_to_the_outer_waters": 11, "hydrogen_bonds_taken_from_them": 4, "ωB97M-V_charge_on_them_e": 0.52, "B3LYP-D4_bonds_to_the_centre_Å": {"H₂O": [2.077, 2.101, 2.101, 2.102, 2.118, 2.119]}, "ωB97M-V_chemical_potential_less_that_with_no_outer_waters_kJ_per_mol": -5.4}, {"hydrogen_bonds_given_to_the_outer_waters": 11, "hydrogen_bonds_taken_from_them": 4, "ωB97M-V_charge_on_them_e": 0.55, "B3LYP-D4_bonds_to_the_centre_Å": {"H₂O": [2.08, 2.086, 2.103, 2.107, 2.119, 2.124]}, "ωB97M-V_chemical_potential_less_that_with_no_outer_waters_kJ_per_mol": -5.2}]}, {"species": "C₄H₄O₆²⁻", "spin": "singlet", "the_ligands'_movable_protons_are_on": {"alcohol O": 2}, "most_positive_proton": {"on": "O", "ωB97M-V_charge_e": 0.388, "B3LYP-D4_bond_length_Å": 0.979}, "ωB97M-V_most_negative_donor's_charge_e": -0.76, "ωB97M-V_levels_eV": {"highest filled": -9.441, "lowest empty": 1.04}, "ωB97M-V_dipole_D": 1.06, "ωB97M-V_SMD_solvation_energy_kJ_per_mol": -818.2, "B3LYP-D4_zero_point_energy_kJ_per_mol": 233.3, "symmetry_number": 2, "searched": {"relaxations by the learned potential": 220, "constitutions ranked by DFT": 2, "forms that DFT began to relax": 2}, "its_clusters_with_outer_waters": [{"hydrogen_bonds_given_to_the_outer_waters": 0, "hydrogen_bonds_taken_from_them": 10, "ωB97M-V_charge_on_them_e": -0.6, "ωB97M-V_chemical_potential_less_that_with_no_outer_waters_kJ_per_mol": -13.2}, {"hydrogen_bonds_given_to_the_outer_waters": 0, "hydrogen_bonds_taken_from_them": 9, "ωB97M-V_charge_on_them_e": -0.59, "ωB97M-V_chemical_potential_less_that_with_no_outer_waters_kJ_per_mol": -13.2}, {"hydrogen_bonds_given_to_the_outer_waters": 0, "hydrogen_bonds_taken_from_them": 9, "ωB97M-V_charge_on_them_e": -0.6, "ωB97M-V_chemical_potential_less_that_with_no_outer_waters_kJ_per_mol": -10.6}]}, {"species": "[Mg(C₄H₄O₆)(H₂O)₅]", "spin": "singlet", "coordination_number": 6, "shape": "octahedral", "opposite_each_other": ["H₂O and H₂O", "H₂O and H₂O", "H₂O and carboxyl O of C₄H₄O₆"], "bonds_to_the_centre": [{"donor": "carboxyl O of C₄H₄O₆", "B3LYP-D4_lengths_Å": [2.055], "ωB97M-V_bond_orders": [0.11]}, {"donor": "H₂O", "B3LYP-D4_lengths_Å": [2.085, 2.095, 2.097, 2.101, 2.104], "ωB97M-V_bond_orders": [0.09, 0.09, 0.09, 0.09, 0.09]}], "ωB97M-V_charges_e": {"Mg": 1.65, "C₄H₄O₆": -1.68, "H₂O, on average": 0.01}, "the_ligands'_movable_protons_are_on": {"alcohol O": 2}, "most_positive_proton": {"on": "O", "ωB97M-V_charge_e": 0.434, "B3LYP-D4_bond_length_Å": 0.97}, "ωB97M-V_levels_eV": {"highest filled": -9.786, "lowest empty": 0.511}, "ωB97M-V_dipole_D": 24.01, "ωB97M-V_SMD_solvation_energy_kJ_per_mol": -262.8, "B3LYP-D4_zero_point_energy_kJ_per_mol": 564.2, "symmetry_number": 4, "searched": {"relaxations by the learned potential": 792, "constitutions ranked by DFT": 87, "forms that DFT began to relax": 15}, "other_forms": [{"form": "[Mg(C₄H₄O₆)(H₂O)₃]", "spin": "singlet", "shape": "octahedral", "donors": {"carboxyl O of C₄H₄O₆": 2, "alcohol OH of C₄H₄O₆": 1, "H₂O": 3}, "the_ligands'_movable_protons_are_on": {"alcohol O, bound to the centre": 1, "alcohol O": 1}, "free_energy_above_it_with_no_outer_waters_kJ_per_mol": {"ωB97M-V": -9.5, "PBE0-D3(BJ)": -6.4, "r²SCAN-D4": 1.0, "LC-ωPBE-D3(BJ)": -16.9}}, {"form": "[Mg(C₄H₄O₆)(H₂O)₄]", "spin": "singlet", "shape": "octahedral", "donors": {"carboxyl O of C₄H₄O₆": 1, "alcohol OH of C₄H₄O₆": 1, "H₂O": 4}, "the_ligands'_movable_protons_are_on": {"alcohol O, bound to the centre": 1, "alcohol O": 1}, "free_energy_above_it_with_no_outer_waters_kJ_per_mol": {"ωB97M-V": 1.8, "PBE0-D3(BJ)": 2.0, "r²SCAN-D4": 7.7, "LC-ωPBE-D3(BJ)": -4.5}}], "B3LYP-D4_harmonic_wavenumbers_cm⁻¹": "45 62 66 72 83 94 114 125 130 139 142 153 167 169 180 194 212 214 243 250 259 262 272 296 312 315 323 332 355 369 376 396 401 416 427 434 487 491 539 545 554 574 580 623 672 771 790 810 824 856 903 963 1046 1088 1121 1184 1240 1308 1334 1352 1354 1444 1472 1577 1578 1581 1588 1609 1618 1622 3016 3036 3267 3273 3332 3602 3657 3763 3765 3812 3812 3814 3838 3840", "B3LYP-D4_atoms_Å": "Mg 0.000 0.000 0.000; O 1.186 3.346 1.524; C 0.160 3.743 0.905; O 0.054 3.868 -0.342; C -1.075 4.079 1.763; O -0.823 3.758 3.119; C -2.367 3.379 1.268; O -3.121 4.249 0.444; C -2.115 2.049 0.545; O -1.226 1.288 1.029; O -2.810 1.799 -0.470; H -1.258 5.164 1.665; H -2.942 3.130 2.179; O 1.559 0.677 1.208; O -1.692 -0.562 -1.112; O 1.221 -1.311 -1.090; O 0.518 1.451 -1.434; O -0.373 -1.557 1.350; H 1.525 1.659 1.342; H 0.108 3.457 3.137; H -3.471 3.696 -0.279; H 2.464 0.480 0.922; H -1.594 -0.759 -2.056; H -2.267 0.247 -1.048; H 1.943 -0.956 -1.632; H 1.572 -2.114 -0.674; H 0.409 2.388 -1.119; H 0.059 1.406 -2.286; H -0.810 -2.366 1.040; H 0.325 -1.852 1.956", "forms_compared_with_outer_waters": {"about": "Each is from its own search, and as DFT left it. Their free energies are by ωB97M-V and the learned potential's vibrations, and are unsure by about 10 kJ/mol. ", "forms": [{"form": "[Mg(C₄H₄O₆)(H₂O)₅]", "spin": "singlet", "shape": "octahedral", "donors": {"carboxyl O of C₄H₄O₆": 1, "H₂O": 5}, "the_ligands'_movable_protons_are_on": {"alcohol O": 2}, "free_energy_kJ_per_mol": 0}, {"form": "[Mg(C₄H₄O₆)(H₂O)₃]", "spin": "singlet", "shape": "octahedral", "donors": {"carboxyl O of C₄H₄O₆": 2, "alcohol OH of C₄H₄O₆": 1, "H₂O": 3}, "the_ligands'_movable_protons_are_on": {"alcohol O, bound to the centre": 1, "alcohol O": 1}, "free_energy_kJ_per_mol": 14}]}, "its_clusters_with_outer_waters": [{"hydrogen_bonds_given_to_the_outer_waters": 6, "hydrogen_bonds_taken_from_them": 9, "ωB97M-V_charge_on_them_e": -0.07, "B3LYP-D4_bonds_to_the_centre_Å": {"carboxyl O of C₄H₄O₆": [2.079], "H₂O": [2.062, 2.092, 2.103, 2.106, 2.118]}, "ωB97M-V_chemical_potential_less_that_with_no_outer_waters_kJ_per_mol": -17.2}], "the_first_cluster's_B3LYP-D4_atoms_Å": "Mg 0.000 0.000 0.000; O 1.363 3.614 1.184; C 0.251 3.908 0.674; O -0.005 3.916 -0.563; C -0.874 4.295 1.650; O -0.401 4.199 2.983; C -2.188 3.484 1.477; O -3.192 4.277 0.871; C -2.029 2.157 0.721; O -1.080 1.400 1.094; O -2.848 1.894 -0.187; H -1.136 5.343 1.422; H -2.502 3.209 2.500; O 1.732 0.796 0.861; O -1.850 -0.565 -0.862; O 1.036 -1.376 -1.212; O 0.266 1.387 -1.558; O -0.088 -1.458 1.455; H 1.635 1.747 1.074; H 0.560 4.036 2.902; H -3.658 3.692 0.244; H 2.581 0.745 0.361; H -1.822 -0.725 -1.843; H -2.392 0.253 -0.739; H 1.663 -0.977 -1.856; H 1.521 -2.088 -0.768; H 0.280 2.320 -1.242; H -0.295 1.406 -2.367; H -0.963 -1.900 1.533; H 0.236 -1.265 2.372; O -2.664 -2.381 1.064; H -2.746 -3.291 0.741; H -2.524 -1.831 0.259; O 4.049 1.029 -0.621; H 3.987 2.025 -0.588; H 4.933 0.798 -0.298; O -0.727 1.390 3.812; H -0.547 2.342 3.916; H -0.852 1.315 2.837; O -2.785 6.326 -1.034; H -2.586 5.676 -1.734; H -2.878 5.747 -0.249; O 2.485 0.434 -2.814; H 3.232 0.592 -2.194; H 1.733 0.883 -2.358; O 0.828 -0.823 3.945; H 1.774 -0.621 3.887; H 0.378 0.056 4.012; O -2.071 3.828 -2.377; H -1.348 3.910 -1.712; H -2.719 3.275 -1.907; O 3.574 3.667 -0.498; H 2.817 3.650 0.135; H 3.145 3.945 -1.339; O 1.906 4.471 -2.585; H 1.801 3.791 -3.285; H 1.198 4.286 -1.932; O -1.004 1.828 -3.979; H -1.407 2.615 -3.539; H -0.124 2.111 -4.313; O -1.741 -0.802 -3.556; H -1.468 0.117 -3.784; H -1.003 -1.362 -3.841; O 1.659 2.457 -4.546; H 2.137 1.711 -4.117; H 2.070 2.577 -5.416"}], "run_times": ["a search by a learned potential (OrbMol-v2, with a cheap continuum), with single points by B3LYP-D4 in C-PCM water in PySCF, 2 runs (3 to 22 atoms): 18 to 225 s each on 8 vCPUs (AMD EPYC).", "relaxation of the likeliest forms by B3LYP-D4 in C-PCM water, in PySCF, 4 runs (14 to 27 atoms): 79 to 797 s each on 8 vCPUs (AMD EPYC, Intel Xeon).", "a search by a learned potential (OrbMol-v2, with a cheap continuum), with single points and forces by B3LYP-D4 in C-PCM water in PySCF (22 atoms): 144 s on 8 vCPUs (Intel Xeon).", "relaxation of the likeliest forms by B3LYP-D4 in C-PCM water, in PySCF (3 atoms): 17 s on 4 vCPUs (AMD EPYC).", "vibrations by B3LYP-D4 in C-PCM water, in PySCF (3 atoms): 5 s on 4 vCPUs (AMD EPYC).", "def2-TZVPD single points in PySCF, in four functionals in SMD water, and in ωB97M-V also in C-PCM and a vacuum, 8 runs (3 to 24 atoms): 11 to 1,009 s each on 4 vCPUs (AMD EPYC).", "vibrations by B3LYP-D4 in C-PCM water, in PySCF, 6 runs (14 to 30 atoms): 124 to 1,747 s each on 16 vCPUs (AMD EPYC, Intel Xeon).", "a search of outer waters by a learned potential (OrbMol-v2, with a cheap continuum), 8 runs (50 to 66 atoms): 733 to 1,649 s each on 32 vCPUs (AMD EPYC, Intel Xeon).", "relaxation with outer waters by B3LYP-D4 in C-PCM water, in PySCF, 7 runs (50 to 60 atoms): 471 to 1,165 s each on 16 vCPUs (AMD EPYC).", "vibrations with outer waters by B3LYP-D4 in C-PCM water, in PySCF, 16 runs (50 to 66 atoms): 1,319 to 3,723 s each on 32 vCPUs (AMD EPYC, Intel Xeon).", "def2-TZVPD single points in PySCF, in three functionals in SMD water, 6 runs (50 to 55 atoms): 853 to 1,261 s each on 16 vCPUs (AMD EPYC, Intel Xeon).", "a search by a learned potential (OrbMol-v2, with a cheap continuum), with single points by B3LYP-D4 in C-PCM water in PySCF, 2 runs (14 to 30 atoms): 129 to 479 s each on 16 vCPUs (AMD EPYC).", "relaxation of the likeliest forms by B3LYP-D4 in C-PCM water, in PySCF, 2 runs (30 atoms): 170 to 782 s each on 16 vCPUs (AMD EPYC).", "a search by a learned potential (OrbMol-v2, with a cheap continuum), with single points and forces by B3LYP-D4 in C-PCM water in PySCF, 2 runs (30 atoms): 705 to 805 s each on 16 vCPUs (AMD EPYC, Intel Xeon).", "def2-TZVPD single points in PySCF, in four functionals in SMD water, and in ωB97M-V also in C-PCM and a vacuum, 7 runs (27 to 30 atoms): 649 to 1,088 s each on 8 vCPUs (AMD EPYC).", "relaxation with outer waters by B3LYP-D4 in C-PCM water, in PySCF (66 atoms): 1,256 s on 32 vCPUs (AMD EPYC).", "def2-TZVPD single points in PySCF, in three functionals in SMD water, 2 runs (60 to 66 atoms): 929 to 1,513 s each on 32 vCPUs (AMD EPYC, Intel Xeon)."]}